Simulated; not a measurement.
{"formula": "Na3PaV2Te6", "space_group": "C2/m", "property": "band gap", "method": {"name": "HSE06, without phonons or spin–orbit coupling", "program": "dft", "known_error": "We have no test on such magnets, and in our tests on four magnetic dioxides of actinides HSE06 missed the measured gap by 0.3 eV on average."}, "notes": ["HSE06 can open a false gap in a magnetic chalcogenide, pnictide or intermetallic compound of V, Cr, Fe, Co or Ni that is really a metal, or make a real gap far too wide: in one of our tests three times the measured one.", "Spin–orbit coupling, which is left out, splits a partly filled f shell, and may change this gap markedly.", "Coordinates of k are in the reciprocal axes of the conventional cell.", "The remaining notes are on the crystal's structure and ground state.", "Few compounds of Pa have been made, so a missing competing phase is likelier than usual.", "A partly filled 5f shell has several states in r²SCAN, and a calculation can end in one that is up to 0.1 eV per atom above the lowest, with another gap and another ranking of the magnetic orders.", "r²SCAN+rVV10 can choose the wrong magnetic order, or give one to a crystal that really has none."], "caution": "The crystal's structure or ground state is in some doubt; see the notes after the results.", "structure": {"cell": {"a": 7.199, "b": 12.452, "c": 7.867, "beta": 107.81}, "sites": [["Na", "2a", 0, 0, 0], ["Na", "4g", 0, 0.3397, 0], ["Pa", "2d", 0, 0.5, 0.5], ["V", "4h", 0, 0.1673, 0.5], ["Te", "4i", 0.2227, 0, 0.7197], ["Te", "8j", 0.2491, 0.325, 0.7216]], "relaxed_in": "r²SCAN+rVV10", "starting_structure": "a calculated one from the Alexandria database"}, "values": {"band_gap_eV": 1.82, "gap_type": "direct", "valence_top_at": "zone-boundary point k = (0, 1, 0.5)", "conduction_bottom_at": "zone-boundary point k = (0, 1, 0.5)", "least_direct_gap_eV": 1.82, "band_gap_with_spin_orbit_eV": null}, "ground_state": {"method": "r²SCAN+rVV10", "program": "dft", "energy_above_hull_meV_per_atom": 0, "band_gap_eV": 0.69, "band_gap_with_spin_orbit_eV": 0.61, "magnetic_order": "ferromagnetic", "kind_of_order_is_decided_in_this_method": false}, "notes_on_the_results": {"notes": ["Both edges belong to the majority spin.", "HSE06 with spin–orbit coupling isn't set up here for magnets. The change that the coupling makes in r²SCAN+rVV10 would leave a gap of 1.73 eV, but what it does to this partly filled shell there needn't hold in HSE06.", "The remaining notes are on the crystal's structure and ground state.", "The ground state's moments on protactinium are the spins alone, without the orbital moments that spin–orbit coupling brings. The real moments on protactinium, and their order, may be quite different, or they may vanish.", "The magnetic order is undecided, since the lowest states are too close to rank with confidence.", "The gap depends on the order: in r²SCAN+rVV10 and on the same k-points, another state, with opposed spins and no net moment, has a gap that is 0.06 eV wider."]}, "run_times": {"this_property": ["HSE06 single point with band energies, 2 runs (12 atoms, 3×3×3 k-mesh, bands at 9 k-points, spin-polarised): 8.3 to 10 min each on 16 vCPUs (Intel Xeon).", "PBEsol+U single point, 3 runs (12 atoms, 8 k-points, spin-polarised): 17 to 68 s each on 4 vCPUs (Intel Xeon), summing to 1.8 min.", "PBEsol+U search for the lowest filling of the orbitals (12 atoms, 8 k-points, spin-polarised, light settings): 75 s on 4 vCPUs (Intel Xeon).", "Together these used 5.1 vCPU-hours."]}}